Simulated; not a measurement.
{"formula": "Pd2TiSn", "space_group": "Fm-3m", "property": "plasma frequency and Fermi velocity", "method": {"name": "r²SCAN", "program": "The DFT code and BoltzTraP2 26.3.1", "known_error": "In our tests on 28 metals, its plasma frequencies missed the measured ones by 13% in the median and were mostly too high, most of all in the magnets Fe and FeSn, at 1.7 and 2.6 times the measured."}, "notes": ["BoltzTraP2 interpolated the bands from 120 irreducible k-points. The sums over the Fermi surface are at 300 K, without spin–orbit coupling. The plasma frequency is Drude's, unscreened. All electrons are taken to have one mean free path λ, which isn't calculated. Correlations that make electrons heavier are left out."], "structure": {"cell": {"a": 6.418}, "sites": [["Pd", "8c", 0.25, 0.25, 0.25], ["Ti", "4a", 0, 0, 0], ["Sn", "4b", 0.5, 0.5, 0.5]], "relaxed_in": "r²SCAN", "starting_structure": "a calculated one from the Materials Cloud three-dimensional crystals database, as copied in the data set Massive Atomic Diversity"}, "values": {"plasma_frequency_eV": 3.76, "rms_fermi_velocity_1e5_m_per_s": 4.0, "resistivity_times_mean_free_path_1e-16_ohm_m2": 14.2}, "ground_state": {"method": "r²SCAN", "program": "dft", "energy_above_hull_meV_per_atom": 25, "magnetic_order": "none"}, "run_times": {"this_property": ["r²SCAN single point with band energies, 3 runs (4 atoms, 9×9×9 k-mesh): from 4 s (bands at 47 k-points) to 7 s (bands at 320 k-points) on 4 vCPUs, summing to 17 s.", "BoltzTraP2, band interpolation and Boltzmann transport, 2 runs (4 atoms, 4 bands): 4 s (47 irreducible k-points) and 6 s (120 irreducible k-points) on 4 vCPUs (AMD EPYC).", "Together these used 1.8 vCPU-minutes."]}}